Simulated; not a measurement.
{"formula": "V3Al", "space_group": "P4/mmm", "property": "relaxed structure and formation energy", "method": {"name": "r²SCAN", "program": "dft", "known_error": "On magnetic metals in our tests, it missed measured formation enthalpies by 0.08 eV per atom and volumes by 2% on average. Its competing phases and elements may have used any of our builds. Put on one zero, their energies agreed within 0.13 meV per atom in nine of ten, but about one magnetic run in fifty ended in another state."}, "notes": ["A learned potential took the relaxation's first steps, and DFT finished it. No distortion of lower symmetry was looked for, except any that an order of spins or orbitals brings, so the crystal may be unstable against one.", "In our tests the cohesive energies of 22 transition metals missed by 0.4 eV per atom on average, and a compound carries its elements' errors in proportion.", "The states at the Fermi level are averaged over about 0.1 eV.", "A label such as V1 counts that element's sites, in the structure's order.", "The formation energy is relative to bcc V and fcc Al.", "r²SCAN can give a metal moments that are too large, or that the real one lacks, and can choose the wrong order.", "r²SCAN's large moments on V made several metals' volumes over 5% too large in our tests."], "values": {"formation_energy_eV_per_atom": -0.231, "energy_above_hull_meV_per_atom": 47, "cohesive_energy_eV_per_atom": 4.63, "band_gap_eV": 0.0, "states_at_fermi_level_per_eV_per_atom": 0.47, "unenhanced_sommerfeld_coefficient_mJ_per_K2_per_mol_of_atoms": 1.11, "density_g_per_cm3": 5.27, "volume_Å3_per_atom": 14.18, "magnetic_order": "antiferromagnetic", "kind_of_order_is_decided_in_this_method": true, "net_moment_μB_per_formula_unit": 0.0, "dimensions_of_bonding": 3, "is_polar": false, "nearest_neighbours_Å": {"V–V": 2.57, "V–Al": 2.71}, "neighbours": {"V1": "12 V (8 at 2.57 and 4 at 3.08 Å) and 2 Al at 2.99 Å", "V2": "10 V (5 at 2.57 to 2.75 and 5 at 3.08 to 3.24 Å) and 4 Al at 2.71 Å", "Al": "10 V (8 at 2.71 and 2 at 2.99 Å) and 4 Al at 3.08 Å"}, "lowest_mixture_of_other_formulas": [{"formula": "V13Al3", "space_group": "Amm2", "share_of_atoms": 0.8, "formation_energy_eV_per_atom": -0.181, "structure_is_by_analogy": true}, {"formula": "VAl", "space_group": "P2_1/m", "share_of_atoms": 0.2, "formation_energy_eV_per_atom": -0.351, "structure_is_from": "OQMD"}], "energy_above_that_mixture_meV_per_atom": -16}, "measured": ["Measured on V3Al (A15, Pm-3n): band gap 0 eV (a metal, no gap).", "Measured on V3Al (phase not stated): band gap 0 eV (a metal, no gap)."], "structure": {"cell": {"a": 3.078, "c": 5.985}, "sites": [["V", "1a", 0, 0, 0], ["V", "2h", 0.5, 0.5, 0.2296], ["Al", "1b", 0, 0, 0.5]], "relaxed_in": "r²SCAN", "before_relaxation": {"source": "a guess, made by putting other elements into another crystal's structure, and relaxing or resizing it with learned potentials", "space_group": "P4/mmm", "cell": {"a": 3.078, "c": 5.802}, "sites": [["V", "1a", 0, 0, 0], ["V", "2h", 0.5, 0.5, 0.2288], ["Al", "1b", 0, 0, 0.5]]}}, "notes_on_the_results": {"notes": ["The hull is built from a list of measured and predicted phases of these elements, in the same method. Most of those were relaxed by a learned potential and then loosely by DFT, which in a few left the potential's cell as it was. Where a further search of such a phase's structure and magnetic order ended lower and lowers the hull, that result counts.", "The crystal lies 47 meV per atom above another structure of this formula, one from our own calculations in space group Fm-3m. That structure has a formation energy of −0.278 eV per atom and 14.2 Å³ per atom, and is listed with 4 atoms in its primitive cell. On its own mesh of k-points, that structure's gap is 0.6 eV in r²SCAN (a full calculation may find another magnetic order, and a gap that differs by about 1 eV).", "Another structure of this formula, one from the Materials Project in space group Pm-3n, lies 49 meV per atom above the crystal.", "The relaxed crystal is itself among the listed phases, one built by analogy with a form of Ir₂VAl."]}, "run_times": {"relaxation_and_ground_state": ["The learned potential PET-OMat, first guess at the structure, which DFT may not use (4 atoms): 7 s on 4 vCPUs (AMD EPYC).", "r²SCAN single point, 24 runs: from 5 s (4 atoms, 810 k-points, light settings) to 26 s (8 atoms, 768 k-points, spin-polarised) on 4 vCPUs (AMD EPYC), summing to 3.9 min.", "r²SCAN relaxation, 2 runs (4 atoms, 648 k-points, 6 steps): 10 s each on 4 vCPUs (AMD EPYC).", "r²SCAN relaxation, 2 runs (6 steps): 11 s (4 atoms, 3,600 k-points) and 13 s (8 atoms, 360 k-points, spin-polarised) on 16 vCPUs (AMD EPYC).", "r²SCAN single point with band energies (8 atoms, 768 k-points, bands at 193 k-points, spin-polarised): 12 s on 16 vCPUs (AMD EPYC).", "Together these used 27 vCPU-minutes."]}}